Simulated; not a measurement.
{"property": "adsorption energy", "adsorbate": "InMe3", "adsorbate_name": "trimethylindium", "adsorbate_formula": "C3H9In", "surface": "Pt(111), with a quarter layer of O in fcc hollows (2×2)", "series": ["Adsorption of the compounds MMe3 on Pt(111), with a quarter layer of O in fcc hollows (2×2), changing the central atom M", "Adsorption of InMe3 on metals with adsorbed O, changing the metal, with its usual cover of O"], "definition": "The energy of the slab with one adsorbate, less those of the relaxed clean slab and the free adsorbate, so that a negative one means binding. It has no zero-point, thermal or spin–orbit term.", "method": "Plane-wave PAW DFT in our DFT code, with a dipole correction and Gaussian smearing of 0.2 eV, extrapolated to none. r²SCAN+rVV10 relaxed the slabs at a cutoff of 570 eV with a shifted 2×2 mesh, and their energies are single points with a Γ-centred 3×3 mesh. rev-vdW-DF2 and vdW-DF2 each relaxed the lowest structure and its references again, with no search of its own (so a looser form may be lower in it) and with the slab scaled to its own lattice, at 510 eV (570 for vdW-DF2). VASP 6.6.1 repeated the main single points at 600 eV, from two starts of the spins and with a free moment. Its slabs had real-space projectors, and each of their starts began with a rough run in RPBE. The free adsorbate is in a box, at Γ with 0.01 eV of smearing, relaxed from a conformer that the learned potential OrbMol chose. Our DFT code's cutoffs are the middle of a smooth edge, and its single points have its search for lower electronic states. The slab's runs have no spin.", "slab": "The slab was cut from the bulk crystal, with 4 atomic layers. The lowest 2 are held at the bulk's places. Its cell has 64 Pt and 4 O, and one adsorbate on one side, which is 0.94 per nm².", "search": "The learned potential PET-MAD with D3 and another learned potential proposed poses from 240 starts and 48 further moves. DFT took a few steps in 17 trials, and went on to relax 7. The search was for the whole molecule, and didn't look for its reactions, whose products may lie much lower. Starts were put in contact, so a barrier may lie between the gas and a structure here.", "known_errors": "This sort of face wasn't checked against measurements. On others r²SCAN+rVV10 mostly bound small adsorbates too strongly, with mean errors of 23% for atoms, radicals and CO on bare metals, 31% for other molecules there and 41% on bare conducting compounds. Against the RPA on its own structures, on Cu, Ru, Mo and TiN, r²SCAN+rVV10 bound molecules more strongly by 0.42 eV on average (44%, in 38 cases), and atoms and radicals by 0.45 eV (12%, in 17). rev-vdW-DF2 did so by 21% and 13%. In 70 random cases, two searches that were at least as thorough as this one differed by over 0.05 eV in five (by up to 1.2 eV, or about 50%), and in a sixth only one of them found a minimum with the molecule whole. So a lower structure is missed in a few per cent or more. In 25 cases, 1.3 to 2 times the area moved the energy by 0.02 eV on average (1%), and 0.19 at most. On ten metallic faces two more held layers moved CO's and O's energies by 0.06 eV on average (2%), and by 0.13 at most.", "adsorption_energy_eV": {"r²SCAN+rVV10": -1.14, "rev-vdW-DF2": -0.85, "vdW-DF2": -0.69, "r²SCAN+rVV10 in VASP": -1.14}, "agreement": "The 3 functionals agree on the sign. They span 0.45 eV, or 39% of r²SCAN+rVV10's value.", "lower_product_from_another_start": {"about": "So in r²SCAN+rVV10 the whole adsorbate is at best metastable. The barrier to this wasn't calculated and may be high, and other products may lie lower.", "binding": "It is split into CH3In (bonded to the surface's O and Pt), CH3 (bonded to the surface's Pt) and CH3 (bonded to the surface's O). Within the adsorbate 2 In–C bonds opened. Within the slab 2 Pt–O bonds opened.", "energy_from_the_same_zero_eV": {"r²SCAN+rVV10": -4.26, "rev-vdW-DF2": -3.87, "vdW-DF2": -3.17}}, "log10_of_the_desorption_rate_per_s": {"about": "Only an estimate, which takes the binding energy for the barrier. Its prefactor of 1e16 per second is assumed, and could be off by two or three powers of ten. Each 0.1 eV of error in the energy is about another, and r²SCAN+rVV10 mostly binds too strongly, so the true rate is probably higher, and may lie outside the range. A reaction may come first.", "150 °C": {"r²SCAN+rVV10": 2, "range_over_the_functionals": [2, 8]}, "300 °C": {"r²SCAN+rVV10": 6, "range_over_the_functionals": [6, 10]}}, "in_r²SCAN+rVV10": {"geometry": {"about": "A bond here is a distance within 0.4 Å of the sum of two covalent radii, or 0.3 Å with H.", "binding": "Its In is bonded to 2 Pt of the surface.", "bonds_to_the_surface": {"adsorbate In (which had bonds to 3 C) to surface Pt (which had 1 O among its neighbours)": {"ang": [3.17, 3.18], "bond_index_ICOBI": [0.13, 0.13]}}, "height_of_its_lowest_In_over_the_outermost_O_ang": 1.67, "its_most_changed_bonds_free_and_adsorbed_ang": {"In–C": [[2.169, 2.198], [2.169, 2.198], [2.169, 2.195]]}, "angles_free_and_adsorbed_deg": {"at its bonded In": [[119.3, 120.0, 120.7], [116.5, 118.5, 118.6]]}, "largest_move_in_the_slab_but_for_H_ang": {"O": 0.02}, "shortest_distance_to_its_periodic_images_ang": 5.66}, "parts_of_the_energy_eV": {"straining_the_slab": 0.01, "straining_the_adsorbate": 0.12, "between_its_periodic_images_without_the_slab": 0.0, "joining_the_two_in_those_shapes": -1.27}, "rVV10's_term_within_the_whole_eV": -0.64, "bader_charges_e": {"net_on_the_adsorbate's_atoms": 0.1, "at_its_closest_bonds_before_and_after": {"adsorbate In (which had bonds to 3 C)": [1.23, 1.2], "surface Pt (which had 1 O among its neighbours)": [0.25, 0.2]}}, "dipole_of_the_free_adsorbate_debye": 0.01, "work_function_clean_and_covered_eV": [5.89, 5.67], "d_band_centre_of_the_clean_site_from_the_fermi_level_eV": {"Pt": -2.83}, "structure": {"about": "In Å, from the slab's nearest atom, with z along the outward normal.", "cell_ang": [[11.102, 0.0, 0.0], [-5.551, 9.615, 0.0], [0.0, 0.0, 29.0]], "adsorbate": ["In -0.06 -3.19 1.67", "C 1.84 -2.13 2.00", "H 2.01 -2.07 3.08", "H 1.78 -1.11 1.60", "H 2.67 -2.68 1.55", "C -0.03 -5.37 1.99", "H 0.87 -5.81 1.55", "H -0.92 -5.83 1.57", "H -0.01 -5.55 3.07", "C -1.94 -2.11 1.99", "H -2.10 -2.00 3.07", "H -1.89 -1.11 1.55", "H -2.78 -2.67 1.57"], "nearest_atoms_of_the_slab": ["O 0.00 0.00 0.00", "O -2.79 -4.84 0.00", "O 2.79 -4.84 0.00", "Pt -2.77 -1.62 -1.25", "Pt 2.78 -1.62 -1.25", "Pt 0.01 -6.44 -1.25", "Pt -1.34 -4.00 -1.12", "Pt 0.00 -1.68 -1.12", "Pt 1.34 -4.00 -1.15", "Pt -2.78 -6.50 -1.13", "Pt -1.44 0.82 -1.15", "Pt -4.22 -4.00 -1.15", "Pt 1.44 0.82 -1.13", "Pt 2.78 -6.49 -1.13", "Pt 4.22 -3.99 -1.13"]}}, "as_the_other_functionals_relaxed_it": {"rev-vdW-DF2": {"lattice_longer_by_percent": 0.7, "binding": "Its In is near enough to the surface's Pt for a long or partial bond.", "distance_from_its_In_to_Pt_ang": 3.22}, "vdW-DF2": {"lattice_longer_by_percent": 4.9, "binding": "No atom of it is within bonding distance of the surface, and it has no ordinary hydrogen bond.", "distance_from_its_In_to_Pt_ang": 3.57}}, "orbital_levels_from_the_vacuum_eV": {"about": "An empty level within 1.2 eV of the vacuum is left out.", "r²SCAN+rVV10": {"free_adsorbate": {"highest_filled": -6.04, "lowest_empty": -1.29}}}, "runs_below": "They are those on the slab with its adsorbate, and any that ran out of memory. The references' had like inputs, and are left out with their warnings. The first steps were stopped after six on purpose, which our DFT code can call a failure.", "run_times": ["relaxations with a learned potential, and not DFT (81 atoms): 34 s on one shared H100.", "search for poses with the learned potential PET-MAD-S 1.6.0 and D3 (81 atoms): 1,031 s on 16 vCPUs (AMD EPYC).", "r²SCAN+rVV10 first steps from several poses in our DFT code, 5 runs (81 atoms): 663 to 4,421 s each on 8 vCPUs (AMD EPYC, Intel Xeon).", "r²SCAN+rVV10 relaxation in our DFT code, 7 runs (81 atoms): 166 to 3,754 s each on 8 vCPUs (AMD EPYC, Intel Xeon).", "r²SCAN+rVV10 single point in our DFT code, 2 runs (81 atoms): 585 to 741 s each on 8 vCPUs (AMD EPYC, Intel Xeon).", "rev-vdW-DF2 relaxation in our DFT code, 2 runs (81 atoms): 381 to 650 s each on 8 vCPUs (AMD EPYC, Intel Xeon).", "rev-vdW-DF2 single point in our DFT code, 2 runs (81 atoms): 108 to 158 s each on 8 vCPUs (AMD EPYC).", "vdW-DF2 relaxation in our DFT code, 2 runs (81 atoms): 616 to 977 s each on 8 vCPUs (Intel Xeon).", "vdW-DF2 single point in our DFT code, 2 runs (81 atoms): 137 to 148 s each on 16 vCPUs (Intel Xeon)."]}